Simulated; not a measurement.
{"formula": "SrZnAsO", "space_group": "P-3m1", "property": "Bader charges", "method": {"name": "r²SCAN, with Bader's analysis of the density", "program": "our DFT code", "known_error": "In our tests on over 100 crystals, our DFT code's and VASP's mean charges of an element differed by 0.01 e in the median, and by about 0.3 e at most, in perchlorates, where our DFT code's match a calculation with all the electrons."}, "notes": ["A Bader charge is not an oxidation state: in a salt it's usually smaller, and in an alloy it also counts how the atoms share the space.", "Our own script averages the atoms' charges, and gives any maximum of the density on a bond between two like atoms of a non-metal or metalloid to those atoms.", "The remaining notes are on the crystal's structure and ground state.", "The gap of an oxide of Zn, Cd, In or tetravalent Sn in r²SCAN is often half the real one."], "structure": {"cell": {"a": 4.259, "c": 10.001}, "sites": [["Sr", "2d", "1/3", "2/3", 0.1316], ["Zn", "2d", "1/3", "2/3", 0.6728], ["As", "2c", 0, 0, 0.3779], ["O", "2d", "1/3", "2/3", 0.8837]], "relaxed_in": "r²SCAN", "starting_structure": "a calculated one from the Alexandria database"}, "values": {"mean_charges_e": {"Sr": 1.53, "Zn": 0.62, "As": -0.7, "O": -1.45}, "mean_basin_volumes_Å3": {"Sr": 18.0, "Zn": 15.0, "As": 27.9, "O": 17.7}}, "ground_state": {"method": "r²SCAN", "program": "our DFT code", "energy_above_hull_meV_per_atom": 23, "magnetic_order": "none"}, "run_times": {"this_property": ["Our DFT code, r²SCAN single point with Bader charges (8 atoms, 243 k-points): 16 s on 4 vCPUs (AMD EPYC)."]}}